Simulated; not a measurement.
{"formula": "La2MgZrO6", "space_group": "R-3", "property": "elastic stiffness", "method": {"name": "r²SCAN, from the stresses under small strains with the atoms relaxed, at 0 K", "program": "dft", "known_error": "In our tests of r²SCAN on semiconductors and insulators without moments, the bulk modulus was typically 6% from the measured one (167 crystals), and the shear modulus 4%, mostly too high (57)."}, "notes": ["The remaining notes are on the crystal's structure and ground state.", "The gap in r²SCAN is typically 20 to 30% too narrow, by our tests."], "caution": "Some of these results are doubtful; see the notes after them.", "values": {"bulk_modulus_GPa": null, "shear_modulus_GPa": null, "young_modulus_GPa": null, "poisson_ratio": null, "elastically_stable": null, "elastic_constants_GPa": null, "density_g_per_cm3": 6.16}, "structure": {"cell": {"a": 5.752, "c": 13.805}, "sites": [["La", "6c", 0, 0, 0.2471], ["Mg", "3a", 0, 0, 0], ["Zr", "3b", 0, 0, 0.5], ["O", "18f", 0.0011, 0.4125, 0.7503]], "relaxed_in": "r²SCAN", "starting_structure": "a calculated one from the Alexandria database"}, "ground_state": {"method": "r²SCAN", "program": "dft", "energy_above_hull_meV_per_atom": 24, "magnetic_order": "none"}, "notes_on_the_results": {"notes": ["A strain of about 1% moves atoms by up to 0.35 Å, and that cell ends about 4 meV per atom below the relaxed crystal. So the crystal is unstable, or only a small barrier keeps it from a lower structure, and there are no reliable elastic constants. Atoms of the site O move furthest, one of them roughly along [21−1], under the strain ε₃ = +1%, ε₄ = +1.5% (x along a and y in the plane of a and b).", "A linear fit to the stresses all the same gives, in GPa, C₁₁ = 245, C₁₂ = 148, C₁₃ = 92.3, C₃₃ = 236, C₄₄ = 40.9, C₁₄ = −17.3, C₁₅ = −36.0 (atoms relaxed under strains of about 1%, x along a and y in the plane of a and b). Hill's mean of those gives a bulk modulus of 154 GPa and a shear modulus of 31.5 GPa. These numbers may be far off, and don't count as results.", "That fit includes the lower structure's stress, so its numbers aren't this crystal's.", "The remaining notes are on the crystal's structure and ground state.", "Another structure of this formula, one from Alexandria in space group P2_1/c, lies 20 meV per atom below the crystal."]}, "run_times": {"this_property": ["r²SCAN relaxation in a fixed cell for the elastic constants, 4 runs (10 atoms, 5×5×5 k-mesh, 7 steps): 13 to 25 s each on 16 vCPUs, summing to 72 s."]}}